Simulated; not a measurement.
{"formula": "K2BaO2", "space_group": "P-3m1", "property": "relaxed structure and formation energy", "method": {"name": "r²SCAN+rVV10", "program": "dft", "known_error": "On compounds with a large volume per atom in our tests, it missed measured formation enthalpies by 0.06 eV per atom and volumes by 1.7% on average. Its competing phases and elements may have used any of our builds. Put on one zero, their energies agreed within 0.13 meV per atom in nine of ten, but about one magnetic run in fifty ended in another state."}, "notes": ["The hull is built from a list of measured and predicted phases of these elements, in the same method. Most of those were relaxed by a learned potential and then loosely by DFT, which in a few left the potential's cell as it was.", "The formation energy is relative to bcc K, bcc Ba and O₂ molecules.", "Our list of phases has no other structure of this formula, so none was compared.", "The gap in r²SCAN+rVV10 is typically 20 to 30% too narrow, by our tests."], "structure": {"cell": {"a": 4.11, "c": 7.089}, "sites": [["K", "2d", "1/3", "2/3", 0.3613], ["Ba", "1a", 0, 0, 0], ["O", "2d", "1/3", "2/3", 0.7888]], "relaxed_in": "r²SCAN+rVV10", "before_relaxation": {"source": "a calculated one from the Alexandria database", "space_group": "P-3m1", "cell": {"a": 4.088, "c": 8.255}, "sites": [["K", "2d", "1/3", "2/3", 0.3311], ["Ba", "1a", 0, 0, 0], ["O", "2d", "1/3", "2/3", 0.8108]]}}, "values": {"formation_energy_eV_per_atom": -1.821, "energy_above_hull_meV_per_atom": 40, "cohesive_energy_eV_per_atom": 3.77, "band_gap_eV": 2.76, "gap_is_direct": false, "least_direct_gap_eV": 3.17, "density_g_per_cm3": 3.96, "volume_Å3_per_atom": 20.74, "magnetic_order": "none", "dimensions_of_bonding": 3, "is_polar": false, "nearest_neighbours_Å": {"K–O": 2.6, "Ba–O": 2.81}, "neighbours": {"K": "4 O (3 at 2.60 and 1 at 3.03 Å) [KO₄ tetrahedron, uneven bonds, angles 104 to 114°]", "Ba": "6 O at 2.81 Å [BaO₆ octahedron, angles 86 to 94°]", "O": "4 K (3 at 2.60 and 1 at 3.03 Å) and 3 Ba at 2.81 Å"}, "shortest_distances_of_other_pairs_Å": {"K–K": 3.08, "K–Ba": 3.49}, "lowest_mixture_of_other_formulas": [{"formula": "K2O", "space_group": "Fm-3m", "share_of_atoms": 0.6, "formation_energy_eV_per_atom": -1.214, "structure_is_from": "the Materials Project"}, {"formula": "BaO", "space_group": "Fm-3m", "share_of_atoms": 0.4, "formation_energy_eV_per_atom": -2.831, "structure_is_from": "the Materials Project"}], "energy_above_that_mixture_meV_per_atom": 40}, "notes_on_the_results": {"notes": ["DFT reaches this structure both by itself and after a learned potential has taken the relaxation's first steps. No distortion of lower symmetry was looked for, except any that an order of spins or orbitals brings, so the crystal may be unstable against one.", "Through its 6 O, Ba shares edges with 6 Ba. That count leaves out K.", "The crystal's strongest bonds, judged by their lengths, formed layers before its relaxation, and now form a three-dimensional network. A bond that joins them, K–O, has shortened from 3.96 to 3.03 Å.", "No moments survive from a start with parallel spins.", "The band gap is indirect, from H to Γ. The least direct gap lies at Γ."]}, "run_times": {"relaxation_and_ground_state": ["The learned potential PET-MAD, first guess at the structure, which DFT may not use (5 atoms): 14 s on 4 vCPUs (AMD EPYC).", "r²SCAN+rVV10 single point, 3 runs (5 atoms): from 4 s to 9 s (both of those: 108 k-points, spin-polarised) on 4 vCPUs (Intel Xeon), summing to 21 s.", "r²SCAN+rVV10 relaxation, 3 runs (5 atoms): from 6 s (108 k-points, 8 steps) to 6 s (75 k-points, 2 steps) on 4 vCPUs, summing to 18 s.", "r²SCAN+rVV10 single point with band energies, 2 runs (5 atoms, 144 k-points): 4 s (bands at 11 k-points) and 11 s (bands at 70 k-points) on 4 vCPUs.", "Together these used 4.5 vCPU-minutes."]}}